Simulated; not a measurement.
{"formula": "CoBO3", "space_group": "R-3c", "property": "point defect", "of": {"defect": "O vacancy"}, "method": {"name": "HSE06 supercell at one k-point, with the atoms held where r²SCAN left them after a search in PBEsol, and corrected for its size", "program": "VASP 6.6.1, with our DFT code for the band gap and the permittivities, and pydefect 0.10.1 for the correction", "known_error": "Seven anion vacancies' levels were 0.5 eV from measured ones on average."}, "notes": ["Each charge's spin was chosen at a k-point that splits degenerate levels, and in PBEsol unless another came close there, so a higher one may be the true one. Only the nearest neighbours are listed, so longer bonds may be left out. The host's Co may turn high-spin beside a defect, which wasn't sought, so lower states may have been missed.", "The remaining notes are on the crystal's structure and ground state.", "The gap in r²SCAN is typically 20 to 30% too narrow, by our tests."], "caution": "Some of these results are doubtful; see the notes after them.", "structure": {"cell": {"a": 4.448, "c": 13.652}, "sites": [["Co", "6b", 0, 0, 0], ["B", "6a", 0, 0, 0.25], ["O", "18e", 0.3086, 0, 0.25]], "relaxed_in": "r²SCAN", "starting_structure": "a calculated one from the Open Quantum Materials Database"}, "values": {"host_band_gap_eV": 3.27, "stable_charges": [1, 0, -1], "transition_levels": [{"charges": "+1/0", "above_valence_band_eV": 2.12, "below_conduction_band_eV": 1.15}, {"charges": "0/-1", "above_valence_band_eV": 2.32, "below_conduction_band_eV": 0.94}]}, "ground_state": {"method": "r²SCAN", "program": "our DFT code", "energy_above_hull_meV_per_atom": 42, "magnetic_order": "none"}, "notes_on_the_results": {"notes": ["Charges from +2 to −2 were calculated, in a supercell of 110 atoms whose images lie 9.5 Å apart. There, at one mean-value k-point, away from Γ, VASP relaxed 13 defect structures with PBEsol, and then, with r²SCAN, the best at each charge that the defect held. A relaxation stops, often at its first step in the second functional, once it is predicted to gain under 4 meV more in the first or 8 meV in the second, and that gain is counted. One that runs out of steps may have up to 50 meV left. The size correction (after Kumagai and Oba) uses a static permittivity of 8.8.", "VASP then ran HSE06 on four of the defect's structures and on the perfect cell, with the atoms held. Those are the states that were stable in r²SCAN or might become so, and the hybrid hasn't tested any other charge. The valence-band top is the perfect cell's highest level, moved by r²SCAN's step from its k-point to the true top, and the gap of 3.3 eV is HSE06's by our DFT code.", "As the Fermi level rises through the gap, the defect's charge goes from +1 to 0, then −1. (+1/0) lies 2.12 eV above the valence-band top and 1.15 eV below the conduction-band bottom. (0/−1) lies 2.32 eV above the valence-band top and 0.94 eV below the conduction-band bottom.", "Counting from the valence-band top, the study from r²SCAN's energies, in the same gap, has (+2/+1) at 0.36 eV; (+1/0) at 2.35 eV; (0/−1) at 2.37 eV.", "At a charge of +1, with three unpaired electrons and 88% of the atoms' spin on two Co, one B atom nearby moves 1.0 Å away from the site, and then has 3 O at 1.33 to 1.53 Å. At a charge of 0, with two unpaired electrons and 88% of the atoms' spin on two Co, its nearest B (at first 1.37 Å away) moves about 0.5 Å outwards. At a charge of −1, with three unpaired electrons and 62% of the atoms' spin on one Co, its nearest B (at first 1.37 Å away) moves by under 0.05 Å on average.", "At a charge of +1, HSE06 leaves a force of 0.9 eV/Å, net of any in the perfect cell, on an atom, so that state might gain up to some tenths of an eV by relaxing.", "The charge 0 is stable by only 0.10 eV, which is within this method's error, so it may not be stable at all. HSE06 may make the gap of a non-magnetic compound of Co far too wide, as it does pyrite's by over 1 eV, so levels may lie nearer one edge or both than is given."]}, "run_times": {"this_property": ["Our DFT code, r²SCAN single point (10 atoms, 100 k-points): 5 s on 4 vCPUs (Intel Xeon).", "Our DFT code, HSE06 single point with band energies (10 atoms, 200 k-points, bands at 2 k-points): 50 s on 16 vCPUs (Intel Xeon).", "Our DFT code, r²SCAN single point with band energies (10 atoms, 245 k-points, bands at 4 k-points): 5 s on 4 vCPUs (Intel Xeon).", "Our DFT code, r²SCAN DFPT Γ-point phonons, permittivity and Born charges with their ground state (10 atoms, 320 k-points, further k-points of its own for the field's response): 26 s on 16 vCPUs (Intel Xeon).", "pydefect, finite-size charge corrections, 18 runs: 2 to 3 s each on 4 vCPUs, summing to 49 s.", "Its runs, timed or not, include those on the perfect crystal, and the semilocal search for the defect's structures."]}}